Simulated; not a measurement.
{"formula": "Sr5Ru2N7", "space_group": "P-1", "property": "band gap and magnetic moments under pressure", "method": {"name": "r²SCAN, from cells of slightly less and more volume with the shape and atoms relaxed, at 0 K", "program": "dft", "known_error": "In our tests of r²SCAN on nine mostly stiff crystals without moments, the gap's dE/d ln V was on average 1.0 eV from the measured one and its dE/dP 7 meV per GPa, though a soft crystal's error per GPa can be many times that, and those tests say nothing of a magnet's slopes."}, "notes": ["The remaining notes are on the crystal's structure and ground state.", "r²SCAN can choose the wrong magnetic order, or give one to a crystal that really has none."], "caution": "Some of these results are doubtful; see the notes after them.", "structure": {"cell": {"a": 6.425, "b": 9.229, "c": 9.117, "alpha": 114.58, "beta": 98.93, "gamma": 90.34}, "sites": [["Sr", "2i", 0.1004, 0.2094, 0.0905], ["Sr", "2i", 0.202, 0.4144, 0.8509], ["Sr", "2i", 0.2293, 0.0044, 0.4204], ["Sr", "2i", 0.3595, 0.5901, 0.3339], ["Sr", "2i", 0.3893, 0.8501, 0.7667], ["Ru", "2i", 0.0834, 0.3446, 0.4747], ["Ru", "2i", 0.3838, 0.778, 0.0855], ["N", "2i", 0.0468, 0.5474, 0.6546], ["N", "2i", 0.084, 0.8141, 0.5244], ["N", "2i", 0.1442, 0.6725, 0.0994], ["N", "2i", 0.2673, 0.9481, 0.0485], ["N", "2i", 0.3407, 0.2898, 0.4137], ["N", "2i", 0.4471, 0.1514, 0.7121], ["N", "2i", 0.4712, 0.3486, 0.0774]], "relaxed_in": "r²SCAN", "starting_structure": "a guess, made by putting other elements into another crystal's structure, and relaxing or resizing it with learned potentials"}, "values": {"gap_slope_with_pressure_meV_per_GPa": 0.4, "gap_slope_with_log_volume_eV": -0.03, "least_direct_gap_slope_with_log_volume_eV": 0.04, "log_moment_slope_with_log_volume": 0.55, "hydrostatic_bulk_modulus_GPa": 74.1}, "ground_state": {"method": "r²SCAN", "program": "dft", "energy_above_hull_meV_per_atom": 0, "band_gap_eV": 0.49, "magnetic_order": "antiferromagnetic"}, "notes_on_the_results": {"notes": ["With 2% less and more volume (steps of 0.02 in ln V), and the shape and atoms relaxed, in the same magnetic order, the pressure changes by +1.56 and −1.41 GPa, which is a bulk modulus of 74.1 GPa. Each 1% of volume changes a by 0.32%, b by 0.33% and c by 0.28%, and the angles too.", "The r²SCAN gap changes by 0 meV when squeezed and by −1 meV when stretched, so dE/d ln V is −0.03 eV and dE/dP is 0.4 meV per GPa.", "The least direct gap changes by −2 meV when squeezed and by 0 meV when stretched, so its dE/d ln V is 0.04 eV and its dE/dP is −0.5 meV per GPa. The two sides differ, so that slope is rough.", "The integral of the spin density's size, which is 0.19 μB per atom, changes by −1.10% when squeezed and by +1.09% when stretched, so d ln m/d ln V is 0.55.", "A slope of under 1 eV in the volume is within the method's error, so even its sign is unsure.", "The remaining notes are on the crystal's structure and ground state.", "Without a U, the gap in r²SCAN of a compound with moments on an open d shell can be several times too narrow.", "The ground state leaves out spin–orbit coupling, which is strong on Ru, and can change or remove the moments, and with them the order and any gap."]}, "run_times": {"this_property": ["r²SCAN relaxation in a fixed cell, 9 runs (56 atoms, 40 k-points, spin-polarised): from 89 s (3 steps) to 2.9 min (5 steps) on 16 vCPUs (AMD EPYC), summing to 21 min.", "r²SCAN single point with band energies, 3 runs (56 atoms, 40 k-points, bands at 49 k-points, spin-polarised): 1.8 to 2.5 min each on 16 vCPUs (AMD EPYC), summing to 6.4 min.", "Together these used 7.4 vCPU-hours."]}}